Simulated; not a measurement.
{"formula": "CsAsTeO6", "space_group": "P312", "property": "band gap", "method": {"name": "HSE06, without phonons or spin–orbit coupling, but for the values that name the coupling", "program": "dft", "known_error": "In our tests on crystals other than halides to which it gave 4 to 6 eV, HSE06 missed 14 measured band gaps by 0.4 eV on average, nearly always too narrow, and 28 edges of absorption by as much, either way."}, "notes": ["HSE06's band edges were sought on its k-mesh, at points where the ground state's bands lie at or near their edges, and where its own levels pointed to a narrower gap. So a place that symmetry doesn't fix is usually taken from those bands, and is only rough.", "The change that spin–orbit coupling makes to the gap is from HSE06 made self-consistent with it.", "Coordinates of k are in the reciprocal axes of the conventional cell."], "structure": {"cell": {"a": 5.029, "c": 6.883}, "sites": [["Cs", "1a", 0, 0, 0], ["As", "1d", "1/3", "2/3", 0.5], ["Te", "1f", "2/3", "1/3", 0.5], ["O", "6l", 0.0131, 0.3902, 0.6551]], "relaxed_in": "r²SCAN", "starting_structure": "a calculated one from the Alexandria database"}, "values": {"band_gap_eV": 4.79, "gap_type": "indirect", "valence_top_at": "near k = (0.34, 0.31, 0.33)", "conduction_bottom_at": "Γ", "least_direct_gap_eV": 5.08, "least_direct_gap_at": "Γ", "band_gap_with_spin_orbit_eV": 4.79, "least_direct_gap_with_spin_orbit_eV": 5.08}, "ground_state": {"method": "r²SCAN", "program": "dft", "energy_above_hull_meV_per_atom": 0, "band_gap_eV": 3.71, "band_gap_with_spin_orbit_eV": 3.71, "magnetic_order": "none"}, "run_times": {"this_property": ["HSE06 single point with band energies, 2 runs (9 atoms): 9 s (24 k-points, bands at 1 k-point) and 23 s (48 k-points, bands at 3 k-points) on 16 vCPUs (Intel Xeon).", "HSE06+SOC single point with band energies (9 atoms, 24 k-points, bands at 1 k-point): 75 s on 16 vCPUs (Intel Xeon).", "Together these used 29 vCPU-minutes."]}}